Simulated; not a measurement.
{"formula": "Y3Ag2Sn4", "space_group": "C2/m", "property": "Mössbauer parameters", "of": {"nucleus": "119Sn"}, "method": {"name": "r²SCAN", "program": "dft", "known_error": "In our tests its isomer shifts missed 27 measured ones by 0.12 mm/s on average, and its splittings were typically a quarter off, and too large for tin(II)."}, "notes": ["The parameters are for atoms at rest. Velocities are for the γ ray of 23.87 keV. The splitting has the sign of eQVzz, for the excited level's tabulated quadrupole moment Q of −132 mb (Stone, IAEA, INDC(NDS)-0833, 2021). A site's number counts its element's sites in the structure's order.", "The isomer shift is against CaSnO₃ or SnO₂, from the density at the nucleus by a straight line that is fitted to the measured shifts of 27 sites. How well it ranks similar crystals hasn't been tested.", "Spin–orbit coupling is left out, which can move the gradients at and beside Sn. In our tests it moved some heavy elements' by next to nothing, and Bi's in Bi₂Se₃ by over half."], "caution": "The crystal's structure or ground state is in some doubt; see the notes after the results.", "values": {"sites": {"Sn1": {"isomer_shift_mm_per_s": 1.82, "quadrupole_splitting_mm_per_s": -1.19, "Vzz_1e21_V_per_m2": 14.1, "asymmetry": 0.33, "Vzz_axis": "towards a neighbouring Sn"}, "Sn2": {"isomer_shift_mm_per_s": 1.93, "quadrupole_splitting_mm_per_s": 1.58, "Vzz_1e21_V_per_m2": -18.7, "asymmetry": 0.31, "Vzz_axis": "at 46° to its shortest bond (to Ag)"}}, "mean_isomer_shift_mm_per_s": 1.87}, "structure": {"cell": {"a": 11.682, "b": 4.564, "c": 8.854, "beta": 108.5}, "sites": [["Y", "2a", 0, 0, 0], ["Y", "4i", 0.3671, 0, 0.308], ["Ag", "4i", 0.3019, 0, 0.6193], ["Sn", "4i", 0.0655, 0, 0.3818], ["Sn", "4i", 0.2999, 0, 0.9308]], "relaxed_in": "r²SCAN", "starting_structure": "a guess, made by putting other elements into a known structure and scaling its cell"}, "ground_state": {"method": "r²SCAN", "program": "dft", "energy_above_hull_meV_per_atom": 65, "magnetic_order": "none"}, "notes_on_the_results": {"notes": ["By Löwdin's projections, Sn1's valence shell holds 1.42 s and 3.22 p electrons, of which the p orbital along the axis of Vzz holds 0.91 electrons, and the two across it 1.15 each on average; Sn2's valence shell holds 1.40 s and 3.02 p electrons, of which the p orbital along the axis of Vzz holds 1.19 electrons, and the two across it 0.91 each on average. These counts move charge from anions to cations, so they compare only between sites with like neighbours, and to about 0.03 electron. In our tests such counts followed large changes of a gradient, but not always those of about 10%. In a few test crystals an s electron was worth about +3.6 mm/s of shift, and a p electron −0.4.", "The remaining notes are on the crystal's structure and ground state.", "The crystal's relaxation moved far from the starting structure."]}, "run_times": {"this_property": ["r²SCAN single point with electric field gradients, 2 runs (9 atoms): 23 s (972 k-points) and 37 s (1,728 k-points) on 16 vCPUs (AMD EPYC).", "r²SCAN single point (9 atoms, 480 k-points): 17 s on 16 vCPUs (AMD EPYC).", "Together these used 21 vCPU-minutes."]}}